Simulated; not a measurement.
{"formula": "Sr2Pd6SiSb", "space_group": "C2/m", "property": "optical response and colour of a metal", "method": {"name": "r²SCAN", "program": "dft", "known_error": "In our tests on 21 metals, its reflectance near 633 nm missed the measured one by 4 percentage points in the median, but by 19 to 28 in copper, TiN and AuAl₂, and in an earlier test by 38 in VN."}, "notes": ["The spectrum is that of independent particles, without local fields or spin–orbit coupling. The free electrons' damping isn't calculated, but taken as 0.1 eV. The transitions between bands are smeared by 0.1 eV, and their lifetimes, which would smooth peaks and dips, are left out.", "A reflectance is a flat surface's at normal incidence, and the colour is that of its mirror reflection in daylight. They and ε are means over polarisations. The film is free-standing and has that mean ε, and the sunlight is AM1.5G. The sphere is far smaller than the wavelength, and a value for a range is a mean over photon energy.", "The lowest plasmon is taken as the first energy at which ε₁ rises through zero with an ε₂ under 2, or under 5 if that zero is sharp. The strongest peak of energy loss can lie far higher. Over 8 eV ε₁ often grazes zero, so the plasmon can be many eV wide, and another zero could have counted. Its energy hasn't been tested against measurement."], "structure": {"cell": {"a": 11.831, "b": 5.691, "c": 8.221, "beta": 128.78}, "sites": [["Sr", "4i", 0.2477, 0, 0.711], ["Pd", "4i", 0.2439, 0, 0.1222], ["Pd", "8j", 0.0227, 0.2459, 0.7881], ["Si", "2a", 0, 0, 0], ["Sb", "2d", 0, 0.5, 0.5]], "relaxed_in": "r²SCAN", "starting_structure": "a calculated one from the Alexandria database"}, "values": {"unscreened_plasma_energy_of_free_electrons_eV": 3.04, "least_unscreened_plasma_energy_over_polarisations_eV": 2.48, "polarisation_of_plasmon_and_onset": "in the direction in which the crystal conducts best", "lowest_plasmon_eV": 10.0, "interband_onset_eV": null, "reflectance_percent": {"450 nm": 51, "550 nm": 50, "633 nm": 50, "650 nm": 50}, "permittivity_at_633_nm": {"ε1": 0.59, "ε2": 17}, "interband_ε2": {"0.5 eV": 52, "0.75 eV": 33, "1 eV": 20, "1.25 eV": 17, "1.5 eV": 15, "2 eV": 16, "3 eV": 9.6, "5 eV": 4.3}, "colour_CIELAB": {"L*": 76, "a*": -1, "b*": -1, "C*": 1}, "sunlight_absorbed_by_an_opaque_piece_percent": 47, "daylight_through_a_10_nm_film_percent": 28, "width_of_hyperbolic_range_eV": 0.0, "absorption_of_a_small_sphere_in_water_um2_per_um3": {"400 to 700 nm": 20, "700 to 1350 nm": 7.8}, "mean_interband_ε2_from_800_to_2500_nm": 25}, "ground_state": {"method": "r²SCAN", "program": "dft", "energy_above_hull_meV_per_atom": 79, "magnetic_order": "none"}, "notes_on_the_results": {"notes": ["The free electrons' plasma energy is 3.04 eV (3.4 at 23° from c, 3.1 along b and 2.5 at 16° from a). The plasmon is given for light polarised in the direction in which the crystal conducts best. That polarisation's ε₁ first rises through zero at 1.41 eV, but with an ε₂ of 17 that is too damped to count as a plasmon. The lowest zero that is sharp, or has little loss, is the plasmon at 10.00 eV.", "For light polarised in the direction in which the crystal conducts best, the ε₂ of the transitions between bands is already over 1 at 0.3 eV, the lowest energy that is looked at, so no onset is given. A clear window, in which it stays under 1 just above the plasmon, is looked for only where the plasmon lies under 5 eV.", "At 633 nm, by axis, ε is −3.5 + 21i at 11° from c, 1.2 + 13i along b and 4.1 + 16i at 50° from a. Depending on the polarisation, the reflectance runs from 45 to 58%, a contrast of 12 points by the unrounded values.", "The absorption of a small sphere of it in water has no strong, clear peak between 0.5 and 5 eV, but rises to 78 μm² per μm³ by 5 eV. The sphere's plasmon needs ε₁ near −3.5 and a small ε₂.", "From 4.63 eV to 7.22 eV, ε₁ is negative for one polarisation and positive for another, and that is the widest of several such stretches. But to count as hyperbolic it has to be larger in size than ε₂ in both, and no such range is 0.05 eV wide. Within that stretch it comes nearest at 5.40 eV, where ε is −0.46 + 4.3i at 13° from c and 0.61 + 3.6i at 26° from a."]}, "run_times": {"this_property": ["r²SCAN single point with independent-particle optics (10 atoms, 288 k-points, 144-point k-mesh for the optics, 176 bands, k·p interpolation between the k-points): 1.9 min on 16 vCPUs (Intel Xeon)."]}}